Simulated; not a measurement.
{"formula": "Y4AuC2Sb", "space_group": "P-6m2", "property": "orbital make-up of the electronic states", "method": {"name": "r²SCAN, with Löwdin's projections of the states", "program": "our DFT code", "known_error": "In our tests on 61 crystals, our DFT code and VASP agreed within 0.05 eV on a centre and 1 point on a share nine times in ten, but another choice of orbitals often changes a share by 10 to 60% of itself, and typically moves a centre by 0.1 eV, or by 0.3 for an early metal's d and 0.7 for a metal's p."}, "notes": ["Our DFT code projects the states on free atoms' orbitals, made orthogonal by Löwdin's method, and our own script averages over energy, so counts and shares are approximate.", "A shell's centre is the mean energy of the middle 80% of its filled states, over all its element's atoms, and its marks are the means around their 10% and 90% points. Its count includes its share of the bonds, so a formally empty shell has one too.", "Energies are from the Fermi level, and states are counted down to −12 eV, or −17 for Y 4d, C 2p, Sb 5s and Sb 5p. A shell may have gaps between its marks, so its centre is a mean and needn't be a level. Weight in a distant band can pull a mark far out, and the centre too.", "Densities of states are of both spins, and are converged to about 5%, except beside narrow peaks and in dips. Those at the Fermi level are averaged over about 0.1 eV, so beside a steep edge they take in its tail.", "The rest of the states lies in shells that aren't named, such as most elements' outer s, or in no orbital, as between the atoms. Most metals' empty p shells aren't projected on, so their neighbours' counts and shares take in part of that weight.", "The d shell of Y is wide enough to take in part of the neighbours' states, so its weight in the filled states and at the Fermi level can be too high.", "These states are calculated without spin–orbit coupling, which would split Au 5d and Sb 5p."], "values": {"filled_shells": {"Y 4d": {"electrons_per_atom": 1.9, "centre_eV": null, "lower_mark_eV": null, "upper_mark_eV": -0.7}, "Au 5d": {"electrons_per_atom": 9.6, "centre_eV": -5.17, "lower_mark_eV": -5.5, "upper_mark_eV": -4.3}, "C 2p": {"electrons_per_atom": 3.4, "centre_eV": -1.84, "lower_mark_eV": -2.9, "upper_mark_eV": -1.4}, "Sb 5s": {"electrons_per_atom": 1.6, "centre_eV": -9.28, "lower_mark_eV": -10.4, "upper_mark_eV": -6.9}, "Sb 5p": {"electrons_per_atom": 3.6, "centre_eV": -2.56, "lower_mark_eV": -4.1, "upper_mark_eV": -0.9}}, "states_at_the_fermi_level_per_eV_per_atom": 0.46, "mean_states_per_eV_per_atom_in_ranges_from_the_fermi_level": {"−1.5 to 0 eV": 0.38, "−0.3 to 0 eV": 0.39, "0 to 0.3 eV": 0.71, "0 to 1.5 eV": 0.54}, "shares_at_the_fermi_level_percent": {"Y 4d": 68, "Sb 5p": 12, "C 2p": 4, "Au 5d": 1, "the rest": 15}, "states_at_the_fermi_level_per_eV_per_atom_of_its_element": {"Y 4d": 0.63, "Au 5d": 0.036, "C 2p": 0.072, "Sb 5s": 0.009, "Sb 5p": 0.43}}, "structure": {"cell": {"a": 3.7, "c": 14.376}, "sites": [["Y", "2g", 0, 0, 0.3329], ["Y", "2h", "1/3", "2/3", 0.1478], ["Au", "1a", 0, 0, 0], ["C", "2i", "2/3", "1/3", 0.2402], ["Sb", "1d", "1/3", "2/3", 0.5]], "relaxed_in": "r²SCAN", "starting_structure": "a calculated one from the Open Quantum Materials Database"}, "ground_state": {"method": "r²SCAN", "program": "our DFT code", "energy_above_hull_meV_per_atom": 111, "magnetic_order": "none"}, "notes_on_the_results": {"notes": ["Part of Y 4d lies far down, among the s bands, which pull its lower mark down to −8.2 eV, and can pull its centre too, which comes out at −2.72 eV, so neither is given as a value.", "Within 1.5 eV of the Fermi level the density of states, per eV and atom and averaged over about 0.1 eV, is highest (2.32) at the lower end of that range. Within 1.5 eV of the Fermi level it is lowest (0.094) at −0.90 eV."]}, "run_times": {"this_property": ["Our DFT code, r²SCAN single point with density of states (8 atoms, 363 k-points, 2,000-point k-mesh for the density of states): 46 s on 4 vCPUs (AMD EPYC)."]}}